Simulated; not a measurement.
{"formula": "MgS", "space_group": "R3m", "property": "self-trapping of a carrier as a small polaron", "of": {"carrier": "electron"}, "method": {"name": "r²SCAN supercell at one k-point, searched from several distortions in PBEsol, with the carrier's self-interaction avoided by taking its energy from an orbital of the distorted, neutral cell and its forces from a run with a twentieth of it", "program": "VASP 6.6.1, with our DFT code for the permittivities", "known_error": "In 34 cases in oxides and halides, of which only three were free holes, it agreed with measurement on whether a carrier traps itself."}, "notes": ["A starting distortion around a single atom was calculated for Mg, and for no other element.", "Only a few of the crystal's bonds and sites were distorted, so a trap elsewhere isn't ruled out.", "The remaining notes are on the crystal's structure and ground state.", "The gap in r²SCAN is typically 20 to 30% too narrow, by our tests."], "structure": {"cell": {"a": 4.019, "c": 29.198}, "sites": [["Mg", "3a", 0, 0, 0], ["Mg", "3a", 0, 0, 0.2217], ["Mg", "3a", 0, 0, 0.4442], ["S", "3a", 0, 0, 0.084], ["S", "3a", 0, 0, 0.306], ["S", "3a", 0, 0, 0.5282]], "relaxed_in": "r²SCAN", "starting_structure": "a calculated one from the Alexandria database"}, "values": {"trapping_energy_eV": 0.0}, "ground_state": {"method": "r²SCAN", "program": "our DFT code", "energy_above_hull_meV_per_atom": 26, "magnetic_order": "none"}, "notes_on_the_results": {"notes": ["The supercell has 48 atoms, and its images lie 10.6 Å apart. In that cell, at one mean-value k-point, away from Γ, VASP relaxed four starting distortions with PBEsol, in which none bound the electron, and then the likeliest of them with r²SCAN. In r²SCAN, at that k-point, the undistorted cell's lowest empty orbital is 71% on S and 29% on Mg, counting only what lies within spheres about the atoms, which would miss much of it if it is s-like.", "No self-trapped electron was found. From the likeliest starting structure it spread too far to count as localised in both functionals, even when the forces that it exerts on the atoms were artificially increased. So the trapping energy is given as 0. A large polaron, wider than the cell, isn't ruled out.", "The remaining notes are on the crystal's structure and ground state.", "The crystal lies 26 meV per atom above another structure of this formula, a measured one (COD 9008672) in space group Fm-3m."]}, "run_times": {"this_property": ["Our DFT code, r²SCAN single point (6 atoms, 100 k-points): 4 s on 4 vCPUs (AMD EPYC).", "Our DFT code, r²SCAN DFPT Γ-point phonons, permittivity and Born charges with their ground state (6 atoms, 100 k-points, further k-points of its own for the field's response): 11 s on 16 vCPUs (AMD EPYC)."]}}